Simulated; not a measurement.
{"material": "amorphous SiO₂/largely crystalline HfO₂ with an oxide layer of 50% Dy and 50% Mg", "family": "dipole layers between amorphous silica and largely crystalline hafnia", "design": {"dopant": "Mg", "codopant": "Dy", "share": 50}, "added_cations_1e14_per_cm2": {"Dy": 3.63, "Mg": 3.63}, "method": "Learned potentials made this structure. NEP89 quenched the two films, and PET-MAD relaxed them, and then, with every mass set to 25 u, melted the middle of the stack at 5000 K, held it at 3200 K for 4.5 ps, cooled it to 1400 K in 9 ps and then to 100 K, and relaxed it. r²SCAN in our DFT code at 500 eV (PAW, Γ point, dipole correction) then relaxed it for up to 12 steps, towards 0.12 eV/Å. Atoms tagged 0 stayed where the potentials put them, and those tagged 2 moved as one body. The undoped stacks' and crystalline oxides' values were calculated beforehand in our DFT code, with the same PAW files. A threshold shift is the vacuum step of a blank, which is the same stack with a layer of HfO₂, less this stack's. The learned potential is poor for open 4f shells, so it melted Y in place of Dy, and only the DFT relaxation tells the two apart. There Dy is trivalent, with its 4f electrons held in the core, so their levels are left out of the gap.", "check_against_measurements": "This method missed its check: for six elements, differences between mean shifts were 0.32 V off, where 0.25 was allowed and predicting no change gives 0.44. That supports a large change's direction, and not its size. The other quantities are unchecked. Measured with Dy alone, in other stacks: about −0.25 V from a 1 nm cap, of which an unknown share reached the interface (Van Elshocht et al., Journal of Vacuum Science and Technology B 27, 209, 2009).", "limits": "There is no silicon channel, gate metal or fixed charge, and the layer was put at the interface by hand. The potentials have no explicit long-range electrostatics. PET-MAD's energies favour large dipoles more than r²SCAN's do, so it probably exaggerates differences between layers. The slab's free faces can set its gap. The melt's height is fixed by an assumed volume for each oxide, which the added thickness mostly repeats.", "note": "This is one small glass. Its step scatters from glass to glass by 0.6 to 1.2 V, depending on the layer, so only the mean of many is a prediction. A state's shares are as our DFT code divides it among the atoms, and another division would give other shares.", "caution": "Some of these results are doubtful; see the notes after them.", "zero_of_the_shifts": "The blank only adds HfO₂ to HfO₂, which should shift nothing, yet its vacuum step lies 0.26 ± 0.05 V from that of the stack with no layer, for an unknown cause. So the zero of these shifts is unsure by about that much, and those from the blank were mostly more negative than the measured ones.", "threshold_shift_of_all_cells_V": {"mean": -0.388, "standard_error": 0.078, "cells": 128, "mean_from_the_stack_with_no_layer": -0.124}, "r2SCAN": {"vacuum_step_hafnia_less_silica_eV": -1.895, "slab_gap_eV": 3.684, "highest_filled_state_shares": {"O": 0.95, "Si": 0.04, "Hf": 0.0, "Mg": 0.02, "Dy": 0.0}, "lowest_empty_state_shares": {"O": 0.4, "Si": 0.0, "Hf": 0.6, "Mg": 0.0, "Dy": 0.0}, "threshold_shift_V": 0.041, "largest_force_left_eV_per_angstrom": 0.107, "dopants": {"Dy": {"effective_coordination_number": 5.73, "oxygen_bond_angstrom": 2.295, "share_of_its_oxygens_on_Si": 0.52, "share_of_its_oxygens_on_Hf": 0.61}, "Mg": {"effective_coordination_number": 4.23, "oxygen_bond_angstrom": 2.02, "share_of_its_oxygens_on_Si": 0.5, "share_of_its_oxygens_on_Hf": 0.69}}, "Si_O_Si_bridges": 40, "oxygens_on_one_Si": 16, "O_O_bonds": 0}, "structure_from_the_learned_potentials": {"cell_angstrom": [10.5, 10.5, 29.0], "elements": "O O O O O O O O O O Si O O Si O Si O Si Si Si O O Si O Si Si O O O O O O O O O Si Si Si Si O O O O Si Si Si Si O O O O O O Si O Si Si Si O Si Si O O O Si O O O O O O O Hf O O Hf O O O Hf Hf O Hf O Hf Hf Hf Hf O Hf O O Hf O O O Hf Hf Hf O O O O O O O O O O O O Hf Hf O Hf Hf O O O Hf O O Hf O O O O O Hf O O O O O O Hf O O Hf O O O O Hf O Mg O Dy O O Mg Dy Mg Dy O Mg O O O O O Dy", "tags": "000000101001100110010111001110000001011111110011010100101011101010111111111211222211112211212122112222211112221211221211111121212122122122112222111111111111111111", "positions_angstrom": [[5.554, 1.892, 6.443], [6.562, 4.452, 5.934], [10.26, 9.547, 7.88], [0.335, 1.472, 8.999], [4.855, 10.169, 7.807], [3.696, 0.195, 5.466], [8.905, 3.047, 12.05], [0.95, 10.071, 5.553], [3.885, 7.144, 11.106], [6.982, 8.707, 7.908], [5.445, 3.518, 6.737], [3.675, 5.493, 15.107], [3.088, 9.362, 10.071], [2.313, 3.588, 6.37], [0.058, 5.784, 8.145], [3.353, 7.77, 9.748], [1.897, 6.317, 12.636], [0.138, 5.9, 6.531], [1.889, 1.726, 8.602], [2.512, 5.776, 16.172], [4.656, 7.613, 8.712], [2.111, 6.911, 9.2], [3.488, 6.595, 12.554], [7.88, 3.518, 9.712], [2.177, 0.62, 5.926], [10.296, 10.442, 9.208], [6.207, 3.393, 11.736], [2.24, 0.275, 12.295], [7.248, 1.177, 11.277], [8.821, 9.131, 5.849], [3.919, 3.954, 6.279], [5.776, 3.847, 8.327], [0.394, 7.495, 6.181], [2.238, 0.575, 7.535], [6.264, 9.827, 5.667], [4.689, 8.595, 14.65], [7.304, 8.705, 6.294], [3.207, 0.276, 10.961], [0.868, 5.858, 9.565], [6.111, 6.374, 17.535], [8.658, 0.127, 9.444], [6.384, 5.554, 10.452], [4.523, 5.301, 12.578], [0.29, 6.496, 12.336], [7.601, 5.665, 6.377], [6.919, 4.729, 9.131], [7.547, 10.241, 10.535], [3.818, 7.821, 13.547], [7.612, 5.646, 7.999], [4.64, 0.657, 11.486], [9.173, 5.46, 5.93], [3.577, 2.007, 13.982], [2.057, 3.175, 7.918], [10.387, 9.056, 6.337], [0.203, 9.736, 10.65], [5.102, 0.3, 6.323], [6.036, 5.03, 11.992], [5.566, 8.991, 8.673], [1.17, 4.459, 10.243], [2.098, 1.403, 13.502], [7.624, 2.771, 11.125], [7.103, 7.134, 5.84], [2.091, 4.214, 16.566], [1.957, 2.213, 5.504], [9.903, 9.39, 12.038], [1.336, 4.87, 6.02], [6.182, 9.511, 10.09], [8.258, 9.24, 11.658], [10.07, 5.24, 13.047], [10.496, 6.651, 10.732], [2.733, 1.469, 9.936], [5.606, 9.783, 14.005], [1.291, 3.152, 18.13], [3.737, 9.346, 18.575], [1.292, 9.978, 19.086], [1.403, 7.207, 22.001], [8.349, 6.53, 19.816], [8.735, 9.777, 19.047], [8.403, 5.842, 23.477], [10.153, 4.542, 23.106], [4.906, 1.958, 22.004], [4.906, 5.839, 23.473], [10.278, 5.998, 19.331], [8.383, 1.653, 19.949], [8.564, 3.796, 14.031], [8.663, 8.856, 17.133], [6.651, 9.791, 23.103], [6.656, 4.546, 23.104], [10.081, 4.623, 17.87], [6.933, 0.346, 19.314], [6.652, 8.318, 21.711], [9.418, 2.453, 15.276], [1.402, 1.956, 22.005], [1.496, 7.094, 19.821], [1.402, 8.647, 23.526], [8.401, 0.589, 23.481], [5.001, 8.102, 17.577], [10.159, 0.645, 19.377], [10.151, 9.793, 23.104], [3.154, 3.068, 21.72], [10.153, 3.068, 21.718], [8.4, 8.648, 23.523], [4.907, 3.399, 23.531], [6.736, 1.474, 17.761], [6.844, 2.948, 14.213], [4.895, 7.045, 19.779], [1.21, 6.666, 15.906], [4.9, 0.589, 23.476], [10.153, 8.318, 21.714], [3.153, 8.32, 21.714], [8.286, 4.799, 15.766], [8.403, 7.206, 21.999], [3.199, 5.796, 19.479], [10.2, 1.943, 17.83], [4.902, 7.207, 21.999], [3.154, 4.542, 23.106], [1.381, 1.877, 19.902], [1.404, 5.838, 23.474], [6.606, 9.18, 17.942], [6.55, 5.625, 19.331], [7.091, 3.952, 18.445], [1.174, 2.618, 13.076], [10.039, 0.588, 15.145], [5.056, 3.556, 16.359], [8.404, 3.399, 23.531], [8.586, 7.49, 15.677], [10.15, 5.79, 21.519], [4.996, 1.38, 19.789], [8.403, 1.956, 22.006], [1.5, 0.688, 14.844], [1.402, 3.396, 23.534], [3.146, 0.541, 21.52], [4.682, 4.421, 19.354], [3.153, 5.791, 21.52], [10.149, 0.54, 21.521], [3.048, 0.546, 19.37], [4.903, 8.647, 23.527], [6.65, 0.541, 21.52], [5.316, 2.847, 18.141], [8.206, 10.07, 15.524], [1.4, 0.588, 23.478], [6.655, 5.791, 21.516], [6.656, 3.069, 21.717], [3.152, 9.794, 23.104], [9.799, 10.442, 13.245], [9.803, 6.056, 16.267], [3.126, 2.056, 17.988], [5.533, 1.423, 13.221], [5.874, 7.606, 15.235], [10.222, 7.982, 12.827], [3.455, 3.441, 15.282], [7.656, 8.562, 14.095], [0.339, 3.654, 11.762], [6.1, 5.319, 15.475], [10.08, 7.417, 17.906], [8.636, 3.268, 17.215], [10.445, 9.784, 16.708], [7.033, 5.516, 13.187], [3.174, 6.574, 17.535], [3.832, 8.859, 16.011], [1.57, 4.586, 19.459], [1.591, 8.495, 17.491]]}, "structure_after_r2SCAN": {"cell_angstrom": [10.5, 10.5, 29.0], "elements": "O O O O O O O O O O Si O O Si O Si O Si Si Si O O Si O Si Si O O O O O O O O O Si Si Si Si O O O O Si Si Si Si O O O O O O Si O Si Si Si O Si Si O O O Si O O O O O O O Hf O O Hf O O O Hf Hf O Hf O Hf Hf Hf Hf O Hf O O Hf O O O Hf Hf Hf O O O O O O O O O O O O Hf Hf O Hf Hf O O O Hf O O Hf O O O O O Hf O O O O O O Hf O O Hf O O O O Hf O Mg O Dy O O Mg Dy Mg Dy O Mg O O O O O Dy", "tags": "000000101001100110010111001110000001011111110011010100101011101010111111111211222211112211212122112222211112221211221211111121212122122122112222111111111111111111", "positions_angstrom": [[5.554, 1.892, 6.443], [6.562, 4.452, 5.934], [10.26, 9.547, 7.88], [0.335, 1.472, 8.999], [4.855, 10.169, 7.807], [3.696, 0.195, 5.466], [9.064, 3.009, 11.906], [0.95, 10.071, 5.553], [3.782, 6.995, 11.005], [6.982, 8.707, 7.908], [5.445, 3.518, 6.737], [3.884, 5.579, 14.83], [3.159, 9.359, 10.09], [2.313, 3.588, 6.37], [0.058, 5.784, 8.145], [3.347, 7.773, 9.705], [1.969, 6.355, 12.719], [0.138, 5.9, 6.531], [1.889, 1.726, 8.602], [2.759, 5.796, 15.942], [4.656, 7.613, 8.712], [2.085, 7.022, 9.057], [3.571, 6.542, 12.519], [7.93, 3.524, 9.634], [2.177, 0.62, 5.926], [10.296, 10.442, 9.208], [6.344, 3.412, 11.671], [2.341, 0.267, 12.282], [7.316, 1.183, 11.25], [8.821, 9.131, 5.849], [3.919, 3.954, 6.279], [5.776, 3.847, 8.327], [0.394, 7.495, 6.181], [2.238, 0.575, 7.535], [6.264, 9.827, 5.667], [4.842, 8.637, 14.5], [7.304, 8.705, 6.294], [3.28, 0.289, 10.929], [0.933, 5.92, 9.513], [6.469, 6.386, 17.322], [8.666, 0.118, 9.423], [6.434, 5.596, 10.417], [4.589, 5.229, 12.459], [0.386, 6.512, 12.31], [7.601, 5.665, 6.377], [6.919, 4.729, 9.131], [7.581, 10.226, 10.528], [4.079, 7.846, 13.339], [7.612, 5.646, 7.999], [4.72, 0.704, 11.405], [9.173, 5.46, 5.93], [3.744, 1.989, 13.878], [2.057, 3.175, 7.918], [10.387, 9.056, 6.337], [0.244, 9.77, 10.652], [5.102, 0.3, 6.323], [6.121, 5.042, 11.935], [5.566, 8.991, 8.673], [1.328, 4.55, 10.203], [2.238, 1.427, 13.449], [7.734, 2.765, 11.04], [7.103, 7.134, 5.84], [2.363, 4.226, 16.313], [1.957, 2.213, 5.504], [9.982, 9.418, 12.053], [1.336, 4.87, 6.02], [6.22, 9.491, 10.094], [8.329, 9.281, 11.676], [10.17, 5.227, 12.977], [10.601, 6.701, 10.714], [2.738, 1.47, 9.93], [5.796, 9.823, 13.901], [1.581, 3.083, 17.834], [4.055, 9.331, 18.349], [1.651, 9.883, 19.015], [1.724, 7.156, 21.708], [8.664, 6.456, 19.541], [8.972, 9.664, 18.972], [8.724, 5.79, 23.184], [10.475, 4.49, 22.813], [5.227, 1.906, 21.711], [5.227, 5.787, 23.18], [10.595, 5.888, 19.072], [8.742, 1.618, 19.626], [8.754, 3.751, 13.882], [8.88, 8.711, 17.082], [6.973, 9.739, 22.81], [6.977, 4.494, 22.811], [10.366, 4.501, 17.637], [7.226, 0.342, 19.062], [6.973, 8.267, 21.418], [9.536, 2.413, 15.121], [1.724, 1.905, 21.712], [1.816, 7.03, 19.514], [1.723, 8.596, 23.233], [8.722, 0.537, 23.188], [5.277, 8.071, 17.33], [10.478, 0.494, 19.019], [10.472, 9.741, 22.811], [3.475, 3.016, 21.427], [10.475, 3.017, 21.425], [8.721, 8.596, 23.23], [5.228, 3.347, 23.238], [7.0, 1.441, 17.477], [6.982, 3.03, 14.103], [5.187, 6.986, 19.512], [1.454, 6.683, 15.733], [5.221, 0.537, 23.183], [10.475, 8.266, 21.421], [3.474, 8.268, 21.421], [8.545, 4.792, 15.589], [8.724, 7.155, 21.706], [3.519, 5.708, 19.204], [10.541, 1.802, 17.427], [5.224, 7.155, 21.706], [3.476, 4.49, 22.813], [1.639, 1.836, 19.586], [1.725, 5.786, 23.181], [6.866, 9.148, 17.787], [6.856, 5.566, 19.076], [7.372, 3.904, 18.182], [1.362, 2.675, 13.008], [10.235, 0.588, 15.252], [5.265, 3.648, 16.142], [8.725, 3.348, 23.238], [8.753, 7.436, 15.54], [10.472, 5.738, 21.226], [5.306, 1.374, 19.535], [8.725, 1.904, 21.713], [1.654, 0.735, 14.809], [1.724, 3.344, 23.241], [3.467, 0.489, 21.226], [5.002, 4.358, 19.117], [3.474, 5.74, 21.227], [10.47, 0.488, 21.228], [3.366, 0.518, 19.109], [5.224, 8.595, 23.234], [6.972, 0.489, 21.227], [5.582, 2.814, 17.853], [8.444, 10.022, 15.566], [1.721, 0.536, 23.185], [6.976, 5.739, 21.223], [6.977, 3.018, 21.424], [3.473, 9.742, 22.811], [9.902, 10.413, 13.311], [10.058, 6.032, 16.017], [3.437, 2.028, 17.719], [5.692, 1.44, 13.118], [6.024, 7.686, 15.178], [10.268, 7.978, 12.807], [3.719, 3.549, 14.986], [7.856, 8.641, 14.038], [0.501, 3.639, 11.645], [6.404, 5.351, 15.305], [10.359, 7.307, 17.699], [8.88, 3.224, 16.994], [10.656, 9.762, 16.831], [7.115, 5.596, 13.09], [3.493, 6.536, 17.288], [3.944, 8.871, 15.834], [1.894, 4.513, 19.175], [1.885, 8.417, 17.392]]}, "notes_on_the_results": {"known_limit": "Where our DFT code holds a lanthanide's 4f shell in the core, it uses pslibrary's PAW files with an added f projector. That projector was set by agreement with VASP, so a repeat in VASP isn't wholly independent. "}, "run_times": ["melt and quench of 2 cells with the learned potential PET-MAD, 64 runs (162 atoms): 2,444 to 7,464 s each on 4 vCPUs (AMD EPYC, Intel Xeon).", "r²SCAN relaxation in our DFT code, 128 runs (162 atoms): 111 to 1,557 s each on 16 vCPUs (AMD EPYC, Intel Xeon).", "HSE06 single point in our DFT code, 4 runs (162 atoms): 434 to 1,188 s each on 16 vCPUs (AMD EPYC, Intel Xeon)."]}